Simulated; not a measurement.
{"formula": "RbGdZnTe3", "space_group": "Cmcm", "property": "magnetic ground state among collinear orders", "method": {"name": "r²SCAN+rVV10", "program": "dft", "known_error": "On compounds whose moments are Gd's in our tests, it told rightly whether a magnet has a net moment or is an antiferromagnet in 74 of 88, and gave a net moment to 14 of the 68 antiferromagnets. Its competing phases and elements may have used any of our builds. Put on one zero, their energies agreed within 0.13 meV per atom in nine of ten, but about one magnetic run in fifty ended in another state."}, "notes": ["The moments are spins alone, and a site's is that within a sphere whose radius is about 0.4 of its atom's shortest bond.", "The values with spin–orbit coupling rest on a further run, with no atom moved and the spins started along c. All the others leave it out.", "The gap in r²SCAN+rVV10 is typically 20 to 30% too narrow, by our tests.", "With spin–orbit coupling a gap in r²SCAN+rVV10 is usually too narrow, so it needn't be nearer the real one than the gap without."], "caution": "Some of these results are doubtful; see the notes after them.", "values": {"magnetic_order": "antiferromagnetic", "kind_of_order_is_decided_in_this_method": true, "net_moment_μB_per_formula_unit": 0.0, "site_moments_μB": {"Gd": [7.02, -7.02]}, "with_spin_orbit": {"sizes_of_spin_moments_μB": {"Gd": 6.99}}, "without_it_on_the_same_k_points": {"sizes_of_spin_moments_μB": {"Gd": 7.02}}, "list_of_orders": [{"order": "the ground state's order (spins opposed in all of the Gd–Gd pairs at 4.40 Å, all at 5.84 Å and half at 8.27 Å)", "energy_meV_per_magnetic_atom": -2.5}, {"order": "spins opposed in none of the Gd–Gd pairs at 4.40 Å, all at 5.84 Å and none at 8.27 Å", "energy_meV_per_magnetic_atom": -1.5}, {"order": "spins opposed in none of the Gd–Gd pairs at 4.40 Å, all at 5.84 Å and all at 8.27 Å", "energy_meV_per_magnetic_atom": -1.5}, {"order": "spins opposed in all of the Gd–Gd pairs at 4.40 Å, half at 5.84 Å and half at 8.27 Å", "energy_meV_per_magnetic_atom": -1.5}, {"order": "parallel spins", "energy_meV_per_magnetic_atom": 0}]}, "structure": {"cell": {"a": 4.402, "b": 15.936, "c": 11.69}, "sites": [["Rb", "4c", 0, 0.2531, 0.25], ["Gd", "4a", 0, 0, 0], ["Zn", "4c", 0, 0.539, 0.25], ["Te", "4c", 0, 0.9357, 0.25], ["Te", "8f", 0, 0.3705, 0.5614]], "relaxed_in": "r²SCAN+rVV10", "starting_structure": "a calculated one, made by putting other elements into a structure from the Materials Project or the Crystallography Open Database and relaxing it with the learned potential PET-OMat"}, "ground_state": {"method": "r²SCAN+rVV10", "program": "dft", "energy_above_hull_meV_per_atom": 0}, "notes_on_the_results": {"notes": ["By their coarse meshes of k-points, the list's energies can be several meV off.", "Spins are opposed in all of the Gd–Gd pairs at 4.40 Å and in all at 5.84 Å. The spins form alternating (112) layers, 3.4 Å apart. The pairs that Te bridges at over 140° are Gd–Te–Gd at 5.84 Å (141°), all opposed.", "This is the lowest state found from nine collinear starts. The list's distances and energies, per Gd, are from rougher runs with fewer k-points, on the structure relaxed from parallel spins. With the full k-points, and relaxed only where that promised a gain, this state lies 1.8 meV per Gd below parallel spins. Relaxing this order promised next to no gain, so its structure is the one to which the parallel start relaxed. The list leaves out further states, from −0.8 up.", "The ground state's band edges weren't searched for again with spin–orbit coupling, so its gap with that may be too wide."]}}